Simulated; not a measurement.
{"formula": "Ba3In2As4", "space_group": "C2/c", "property": "electric field gradients and quadrupole couplings", "method": {"name": "r²SCAN+rVV10", "program": "dft", "known_error": "In our tests on 74 crystals, 83 quadrupole couplings of various elements lay typically 10% from the measured ones, and within 25% four times in five, though small ones can be far off."}, "notes": ["The gradients are for atoms at rest. Vzz is the tensor's principal value of largest size. A coupling is the size of eQVzz/h, for the isotope's tabulated quadrupole moment Q (Stone, IAEA, INDC(NDS)-0833, 2021). A site's number counts its element's sites in the structure's order.", "Spin–orbit coupling is left out, which can move the gradients at and beside In. In our tests it moved some heavy elements' by next to nothing, and Bi's in Bi₂Se₃ by over half.", "The remaining notes are on the crystal's structure and ground state.", "The gap in r²SCAN+rVV10 is typically 20 to 30% too narrow, by our tests."], "caution": "Some of these results are doubtful; see the notes after them.", "values": {"sites": {"Ba1": {"Vzz_1e21_V_per_m2": -3.99, "asymmetry": 0.26, "isotope": "137Ba", "quadrupole_coupling_size_MHz": 22.8, "highest_NQR_line_MHz": 11.5}, "Ba2": {"Vzz_1e21_V_per_m2": 4.92, "asymmetry": 0.4, "isotope": "137Ba", "quadrupole_coupling_size_MHz": 28.1, "highest_NQR_line_MHz": 14.4}, "In": {"Vzz_1e21_V_per_m2": 1.75, "asymmetry": 0.89, "isotope": "115In", "quadrupole_coupling_size_MHz": 32.7, "highest_NQR_line_MHz": 5.09}, "As1": {"Vzz_1e21_V_per_m2": -13.0, "asymmetry": 0.2, "Vzz_axis": "at 85° to its shortest bond (to In)", "isotope": "75As", "quadrupole_coupling_size_MHz": 97.9, "highest_NQR_line_MHz": 49.3}, "As2": {"Vzz_1e21_V_per_m2": -14.3, "asymmetry": 0.98, "isotope": "75As", "quadrupole_coupling_size_MHz": 107, "highest_NQR_line_MHz": 61.6}}}, "structure": {"cell": {"a": 14.335, "b": 11.154, "c": 7.217, "beta": 90.31}, "sites": [["Ba", "4e", 0, 0.0982, 0.25], ["Ba", "8f", 0.1232, 0.3716, 0.9581], ["In", "8f", 0.204, 0.1231, 0.5835], ["As", "8f", 0.114, 0.3266, 0.472], ["As", "8f", 0.1568, 0.0874, 0.9343]], "relaxed_in": "r²SCAN+rVV10", "starting_structure": "a calculated one from the Open Quantum Materials Database"}, "ground_state": {"method": "r²SCAN+rVV10", "program": "dft", "energy_above_hull_meV_per_atom": 0, "magnetic_order": "none"}, "notes_on_the_results": {"notes": ["By Löwdin's projections, As1's p orbital along the axis of Vzz holds 1.46 electrons, and the two across it 1.23 each on average; As2's p orbital along the axis of Vzz holds 1.45 electrons, and the two across it 1.22 each on average. These counts move charge from anions to cations, so they compare only between sites with like neighbours, and to about 0.03 electron. In our tests such counts followed large changes of a gradient, but not always those of about 10%.", "Where the asymmetry is near 1, Vzz's sign and axis say little."]}, "run_times": {"this_property": ["r²SCAN+rVV10 single point with electric field gradients (18 atoms, 64 k-points): 19 s on 16 vCPUs (AMD EPYC).", "r²SCAN+rVV10 single point (18 atoms, 64 k-points): 27 s on 16 vCPUs (AMD EPYC).", "Together these used 12 vCPU-minutes."]}}